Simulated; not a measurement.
{"formula": "NaBiPo2", "space_group": "R-3m", "property": "Bader charges", "method": {"name": "r²SCAN+rVV10, with Bader's analysis of the density", "program": "our DFT code", "known_error": "In our tests on over 100 crystals, our DFT code's and VASP's mean charges of an element differed by 0.01 e in the median, and by about 0.3 e at most, in perchlorates, where our DFT code's match a calculation with all the electrons."}, "notes": ["A Bader charge is not an oxidation state: in a salt it's usually smaller, and in an alloy it also counts how the atoms share the space.", "Our own script averages the atoms' charges, and gives any maximum of the density on a bond between two like atoms of a non-metal or metalloid to those atoms.", "The values leave out spin–orbit coupling.", "The remaining notes are on the crystal's structure and ground state.", "Nearly all the compounds of Po from which the hull is built are copies of like elements' compounds, so a missing competing phase is likelier than usual.", "Without spin–orbit coupling, the gap in r²SCAN+rVV10 of a compound of Pb, Bi or Po can be far wider than the real one, as it is in PbTe and Bi₂Te₃.", "With spin–orbit coupling a gap in r²SCAN+rVV10 is usually too narrow, so it needn't be nearer the real one than the gap without."], "values": {"mean_charges_e": {"Na": 0.83, "Bi": 0.69, "Po": -0.76}, "mean_basin_volumes_Å3": {"Na": 10.6, "Bi": 28.4, "Po": 49.7}}, "structure": {"cell": {"a": 4.563, "c": 23.024}, "sites": [["Na", "3a", 0, 0, 0], ["Bi", "3b", 0, 0, 0.5], ["Po", "6c", 0, 0, 0.2472]], "relaxed_in": "r²SCAN+rVV10", "starting_structure": "a guess, made by putting other elements into another crystal's structure, with its cell estimated from like compounds, by learned potentials and a fit to DFT's volumes"}, "ground_state": {"method": "r²SCAN+rVV10", "program": "our DFT code", "energy_above_hull_meV_per_atom": 0, "magnetic_order": "none"}, "notes_on_the_results": {"notes": ["The remaining notes are on the crystal's structure and ground state.", "Spin–orbit coupling takes the ground state's density of states at the Fermi level from 0.00 to 0.06 per eV per atom."]}, "run_times": {"this_property": ["Our DFT code, r²SCAN+rVV10 single point with Bader charges (4 atoms, 256 k-points): 19 s on 4 vCPUs (Intel Xeon)."]}}